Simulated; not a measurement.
{"material": "Sr(111) on ScN(001) (rock salt structure)", "family": "metal films on covalent crystals", "design": {"metal": "Sr(111)", "substrate": "ScN(001)"}, "interface": "Sr(111) on ScN(001) (rock salt structure)", "metal_structure": "fcc", "model": "A clean film on a clean face, at 0 K. It is strained to a common cell with at least six of its atoms to a layer, and never to a smaller one or a multiple of that, even where the two lattices match, so it usually meets the face at many different sites. The work of adhesion is the work to part them, or twice the metal's surface energy if that is less. The contact angle follows from it by the Young–Dupré equation.", "method": "r²SCAN+rVV10 with PAW at 450 eV, in the DFT code. The learned potential PET-MAD searched for the face's reconstruction and the film's placing, and DFT relaxed the lowest that it found, with the ceramic's lower half held and the film's outer layers rigid. There is no dipole correction. Each material's crystal and surface energy, and an insulator's band edges, were calculated once beforehand, and aren't among this design's timed runs.", "check_against_measurements": {"summary": "This method failed its check. The work of adhesion was compared with published wetting, mostly read at second hand. Nearly all is of liquid drops, whose works were divided by 0.78, the median ratio of the liquids' measured tensions to the calculated surface energies. On 27 pairs, changes were 0.65 J/m² off, where 0.45 was allowed and predicting none gives 0.61, and the values were 0.7 J/m² too high on average, perhaps because the measured faces were oxidised. Changes of metal on one crystal were 0.44 off, against 0.70, and changes of crystal 0.92, against 0.36. The angle was not scored, and the height and the barrier are unchecked. Only six of the listed crystals were compared, and no film of Sb, Bi or a compound.", "properties": {}}, "warnings": ["A barrier below about 1 eV may be no barrier at all, since r²SCAN's Fermi level stops near its own conduction edge, which lies up to 0.8 eV below HSE06's."], "caution": "Some of these results are doubtful; see the notes after them.", "work_of_adhesion_J_per_m2": 0.65, "work_to_part_J_per_m2": 0.65, "work_to_part_before_sides_relax_J_per_m2": 0.9, "work_to_part_by_PET_MAD_J_per_m2": 0.54, "given_back_as_sides_relax_J_per_m2": {"film": 0.03, "ceramic": 0.21}, "contact_angle_degrees": 59, "metal_surface_energy_J_per_m2": 0.43, "ceramic_surface_energy_mean_of_both_faces_J_per_m2": 1.58, "first_layer_above_highest_ceramic_atom_angstrom": 2.78, "first_layer_to_nearest_ceramic_atom": {"Sr–Sc": {"least_angstrom": 3.27, "mean_angstrom": 3.38, "film_atoms": 7, "film_atoms_near_the_least": 7, "near_means_within_angstrom": 0.35}, "Sr–N": {"least_angstrom": 2.67, "mean_angstrom": 3.03, "film_atoms": 7, "film_atoms_near_the_least": 5, "near_means_within_angstrom": 0.35}}, "in_the_top_angstrom_of_a_cell_of_the_bare_face": "1 N and 1 Sc", "area_angstrom2": 110.8, "film_principal_strains": [0.0466, -0.0504], "angle_as_laid_between_film_shortest_in_plane_bond_and_face_shortest_repeat_degrees": 12.5, "k_mesh": [6, 1, 1], "electron_barrier_with_HSE06_edges_eV": -0.55, "ceramic_HSE06_gap_on_its_mesh_eV": 0.91, "barrier_range_over_the_middle_atoms_eV": 0.49, "barrier_definition": "The bulk's HSE06 conduction edge, lined up on the electrostatic potential at the slab's middle atoms, less the slab's r²SCAN+rVV10 Fermi level. The range is the span of those atoms' line-ups. That span is between single sites of a thin, relaxed slab, and isn't the mean's error. In 173 test designs the innermost atoms alone moved the mean by at most about 0.25 eV.", "bulk_HSE06_and_r2SCAN_edges_seconds_on_16_CPUs": 4, "crystals": ["ScN is indexed in Fm-3m, with a = 4.489 Å, as DFT relaxed it. It started from the Crystallography Open Database's entry 1539297, which PET-MAD relaxed first."], "structure_relaxed_by_PET_MAD": {"cell_angstrom": [[3.174, 3.174, 0.0], [-19.046, 15.872, 0.0], [0.0, 0.0, 31.132]], "elements": ["Sc", "Sc", "Sc", "Sc", "Sc", "Sc", "Sc", "Sc", "Sc", "Sc", "Sc", "N", "N", "N", "N", "N", "N", "N", "N", "N", "N", "N", "Sc", "Sc", "Sc", "Sc", "Sc", "Sc", "Sc", "Sc", "Sc", "Sc", "Sc", "N", "N", "N", "N", "N", "N", "N", "N", "N", "N", "N", "Sc", "Sc", "Sc", "Sc", "Sc", "Sc", "Sc", "Sc", "Sc", "Sc", "Sc", "N", "N", "N", "N", "N", "N", "N", "N", "N", "N", "N", "Sc", "Sc", "Sc", "Sc", "Sc", "Sc", "Sc", "Sc", "Sc", "Sc", "Sc", "N", "N", "N", "N", "N", "N", "N", "N", "N", "N", "N", "Sr", "Sr", "Sr", "Sr", "Sr", "Sr", "Sr", "Sr", "Sr", "Sr", "Sr", "Sr", "Sr", "Sr", "Sr", "Sr", "Sr", "Sr", "Sr", "Sr", "Sr", "Sr", "Sr", "Sr", "Sr", "Sr", "Sr", "Sr"], "positions_angstrom": [[-14.284, 17.459, 5.506], [-11.11, 14.284, 5.506], [-14.284, 14.284, 5.506], [-7.936, 11.11, 5.506], [-11.11, 11.11, 5.506], [-4.761, 7.936, 5.506], [-7.936, 7.936, 5.506], [-1.587, 4.761, 5.506], [-4.761, 4.761, 5.506], [1.587, 1.587, 5.506], [-1.587, 1.587, 5.506], [-15.872, 15.872, 5.5], [-12.698, 12.698, 5.5], [-12.698, 15.872, 5.5], [-9.523, 9.523, 5.5], [-9.523, 12.698, 5.5], [-6.349, 6.349, 5.5], [-6.349, 9.523, 5.5], [-3.174, 3.175, 5.5], [-3.174, 6.349, 5.5], [-0.0, 0.0, 5.5], [-0.0, 3.175, 5.5], [-15.872, 15.872, 7.69], [-12.697, 12.697, 7.69], [-12.697, 15.872, 7.69], [-9.523, 9.523, 7.69], [-9.523, 12.697, 7.69], [-6.349, 6.349, 7.69], [-6.349, 9.523, 7.69], [-3.174, 3.174, 7.69], [-3.174, 6.349, 7.69], [0.0, 0.0, 7.69], [0.0, 3.174, 7.69], [-14.284, 17.459, 7.69], [-11.11, 14.285, 7.69], [-14.284, 14.285, 7.69], [-7.936, 11.11, 7.69], [-11.11, 11.11, 7.69], [-4.762, 7.936, 7.69], [-7.936, 7.936, 7.69], [-1.587, 4.762, 7.69], [-4.762, 4.762, 7.69], [1.587, 1.587, 7.69], [-1.587, 1.587, 7.69], [-14.279, 17.454, 9.88], [-11.106, 14.28, 9.932], [-14.274, 14.274, 9.912], [-7.947, 11.122, 9.912], [-11.114, 11.115, 9.932], [-4.753, 7.928, 9.895], [-7.942, 7.944, 9.88], [-1.587, 4.761, 9.949], [-4.754, 4.754, 9.93], [1.578, 1.597, 9.897], [-1.595, 1.596, 9.933], [-15.87, 15.871, 9.926], [-12.688, 12.689, 9.997], [-12.688, 15.863, 9.957], [-9.532, 9.534, 9.957], [-9.532, 12.707, 9.998], [-6.342, 6.343, 9.94], [-6.351, 9.527, 9.926], [-3.175, 3.175, 10.018], [-3.167, 6.342, 9.985], [-0.007, 0.008, 9.943], [-0.008, 3.183, 9.988], [-15.875, 15.875, 12.015], [-12.712, 12.71, 12.146], [-12.733, 15.907, 12.075], [-9.488, 9.488, 12.077], [-9.51, 12.683, 12.151], [-6.384, 6.385, 12.028], [-6.346, 9.521, 12.016], [-3.176, 3.173, 12.17], [-3.207, 6.38, 12.134], [0.036, -0.036, 12.033], [0.03, 3.143, 12.141], [-14.285, 17.461, 12.119], [-11.139, 14.312, 12.32], [-14.301, 14.301, 12.172], [-7.923, 11.099, 12.178], [-11.089, 11.088, 12.32], [-4.778, 7.954, 12.147], [-7.937, 7.94, 12.118], [-1.592, 4.765, 12.315], [-4.802, 4.8, 12.292], [1.602, 1.574, 12.153], [-1.555, 1.554, 12.294], [-2.336, 8.654, 15.093], [-17.488, 23.816, 15.039], [-7.57, 13.895, 15.045], [-6.598, 9.726, 15.44], [-12.526, 18.843, 15.442], [-11.492, 14.644, 15.028], [-16.772, 19.921, 15.106], [-4.516, 7.662, 18.579], [-19.464, 22.615, 18.559], [-9.524, 12.662, 18.554], [-5.466, 11.779, 18.76], [-14.539, 17.689, 18.766], [-10.435, 16.764, 18.562], [-15.395, 21.712, 18.585], [-3.497, 9.818, 22.13], [-2.59, 5.736, 22.13], [-8.485, 14.806, 22.13], [-7.578, 10.725, 22.13], [-13.473, 19.794, 22.13], [-12.566, 15.713, 22.13], [-17.554, 20.701, 22.13], [-1.834, 8.155, 25.632], [-16.799, 23.12, 25.632], [-6.822, 13.143, 25.632], [-5.915, 9.062, 25.632], [-11.81, 18.132, 25.632], [-10.904, 14.05, 25.632], [-15.892, 19.038, 25.632]]}, "structure_relaxed_by_DFT": {"cell_angstrom": [[3.174, 3.174, 0.0], [-19.046, 15.872, 0.0], [0.0, 0.0, 31.132]], "elements": ["Sc", "Sc", "Sc", "Sc", "Sc", "Sc", "Sc", "Sc", "Sc", "Sc", "Sc", "N", "N", "N", "N", "N", "N", "N", "N", "N", "N", "N", "Sc", "Sc", "Sc", "Sc", "Sc", "Sc", "Sc", "Sc", "Sc", "Sc", "Sc", "N", "N", "N", "N", "N", "N", "N", "N", "N", "N", "N", "Sc", "Sc", "Sc", "Sc", "Sc", "Sc", "Sc", "Sc", "Sc", "Sc", "Sc", "N", "N", "N", "N", "N", "N", "N", "N", "N", "N", "N", "Sc", "Sc", "Sc", "Sc", "Sc", "Sc", "Sc", "Sc", "Sc", "Sc", "Sc", "N", "N", "N", "N", "N", "N", "N", "N", "N", "N", "N", "Sr", "Sr", "Sr", "Sr", "Sr", "Sr", "Sr", "Sr", "Sr", "Sr", "Sr", "Sr", "Sr", "Sr", "Sr", "Sr", "Sr", "Sr", "Sr", "Sr", "Sr", "Sr", "Sr", "Sr", "Sr", "Sr", "Sr", "Sr"], "positions_angstrom": [[-14.284, 17.459, 5.506], [-11.11, 14.284, 5.506], [-14.284, 14.284, 5.506], [-7.936, 11.11, 5.506], [-11.11, 11.11, 5.506], [-4.761, 7.936, 5.506], [-7.936, 7.936, 5.506], [-1.587, 4.761, 5.506], [-4.761, 4.761, 5.506], [1.587, 1.587, 5.506], [-1.587, 1.587, 5.506], [-15.872, 15.872, 5.5], [-12.698, 12.698, 5.5], [-12.698, 15.872, 5.5], [-9.523, 9.523, 5.5], [-9.523, 12.698, 5.5], [-6.349, 6.349, 5.5], [-6.349, 9.523, 5.5], [-3.174, 3.175, 5.5], [-3.174, 6.349, 5.5], [-0.0, 0.0, 5.5], [-0.0, 3.175, 5.5], [-15.872, 15.872, 7.69], [-12.697, 12.697, 7.69], [-12.697, 15.872, 7.69], [-9.523, 9.523, 7.69], [-9.523, 12.697, 7.69], [-6.349, 6.349, 7.69], [-6.349, 9.523, 7.69], [-3.174, 3.174, 7.69], [-3.174, 6.349, 7.69], [0.0, 0.0, 7.69], [0.0, 3.174, 7.69], [-14.284, 17.459, 7.69], [-11.11, 14.285, 7.69], [-14.284, 14.285, 7.69], [-7.936, 11.11, 7.69], [-11.11, 11.11, 7.69], [-4.762, 7.936, 7.69], [-7.936, 7.936, 7.69], [-1.587, 4.762, 7.69], [-4.762, 4.762, 7.69], [1.587, 1.587, 7.69], [-1.587, 1.587, 7.69], [-14.278, 17.453, 9.882], [-11.106, 14.28, 9.947], [-14.274, 14.274, 9.914], [-7.947, 11.121, 9.916], [-11.113, 11.113, 9.949], [-4.752, 7.926, 9.896], [-7.942, 7.942, 9.882], [-1.587, 4.761, 9.966], [-4.754, 4.754, 9.932], [1.578, 1.597, 9.898], [-1.594, 1.594, 9.934], [-15.869, 15.87, 9.923], [-12.691, 12.69, 10.005], [-12.692, 15.866, 9.957], [-9.528, 9.528, 9.959], [-9.529, 12.703, 10.006], [-6.344, 6.344, 9.936], [-6.35, 9.525, 9.923], [-3.175, 3.174, 10.022], [-3.17, 6.343, 9.989], [-0.004, 0.005, 9.938], [-0.006, 3.179, 9.991], [-15.877, 15.878, 12.016], [-12.717, 12.716, 12.165], [-12.736, 15.911, 12.097], [-9.482, 9.482, 12.1], [-9.505, 12.678, 12.171], [-6.385, 6.386, 12.04], [-6.34, 9.516, 12.015], [-3.177, 3.175, 12.188], [-3.211, 6.384, 12.148], [0.039, -0.038, 12.044], [0.035, 3.138, 12.154], [-14.284, 17.461, 12.121], [-11.138, 14.311, 12.328], [-14.305, 14.306, 12.185], [-7.913, 11.088, 12.192], [-11.086, 11.084, 12.327], [-4.777, 7.953, 12.147], [-7.932, 7.935, 12.119], [-1.59, 4.762, 12.316], [-4.803, 4.802, 12.318], [1.605, 1.57, 12.148], [-1.549, 1.547, 12.324], [-2.318, 8.645, 15.048], [-17.47, 23.802, 14.987], [-7.583, 13.913, 15.001], [-6.629, 9.767, 15.332], [-12.503, 18.815, 15.349], [-11.474, 14.629, 15.004], [-16.782, 19.93, 15.036], [-4.533, 7.682, 18.521], [-19.473, 22.621, 18.496], [-9.513, 12.659, 18.497], [-5.454, 11.771, 18.669], [-14.525, 17.669, 18.675], [-10.439, 16.762, 18.514], [-15.39, 21.709, 18.518], [-3.498, 9.819, 22.059], [-2.592, 5.737, 22.059], [-8.487, 14.807, 22.059], [-7.58, 10.726, 22.059], [-13.475, 19.795, 22.059], [-12.568, 15.714, 22.059], [-17.556, 20.702, 22.059], [-1.836, 8.156, 25.561], [-16.8, 23.121, 25.561], [-6.824, 13.144, 25.561], [-5.917, 9.063, 25.561], [-11.812, 18.132, 25.561], [-10.905, 14.051, 25.561], [-15.894, 19.039, 25.561]]}, "notes_on_the_results": {"known_limit": "The size of a negative barrier is unsure. Such a value says only that this method finds no barrier, with r²SCAN+rVV10's Fermi level above even HSE06's bulk conduction edge. Electrons can then enter the ceramic and bend its bands over 1 to 3 nm, so the value depends on the depth at which it's read, which here is the middle of a thin slab. On TiO₂ and titanates, and less so on NaTaO₃ and WO₃, a negative value may come more from the line-up than from bending, as it depends on which atoms place the edge. Which atoms place the edge correctly wasn't established.", "warnings": ["With so narrow a gap in HSE06, the slab probably has next to none in r²SCAN, so the barrier means little."]}, "run_times": ["search of a film's placings with PET-MAD (116 atoms): 100 s on 16 vCPUs (AMD EPYC).", "r²SCAN+rVV10 relaxation of a slab, 5 runs (28 to 116 atoms): 47 to 241 s each on 16 vCPUs (AMD EPYC, Intel Xeon).", "r²SCAN+rVV10 levels of a slab (116 atoms): 95 s on 16 vCPUs (Intel Xeon)."]}